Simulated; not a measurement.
{"formula": "In2WO6", "space_group": "Pnnm", "property": "orbital make-up of the electronic states", "method": {"name": "r²SCAN, with Löwdin's projections of the states", "program": "our DFT code", "known_error": "In our tests on 61 crystals, our DFT code and VASP agreed within 0.05 eV on a centre and 1 point on a share nine times in ten, but another choice of orbitals often changes a share by 10 to 60% of itself, and typically moves a centre by 0.1 eV, or by 0.3 for an early metal's d and 0.7 for a metal's p."}, "notes": ["Our DFT code projects the states on free atoms' orbitals, made orthogonal by Löwdin's method, and our own script averages over energy, so counts and shares are approximate.", "A shell's centre is the mean energy of the middle 80% of its filled states, over all its element's atoms, and its marks are the means around their 10% and 90% points. Its count includes its share of the bonds, so a formally empty shell has one too.", "What a shell has below the lowest energy that is counted, as in the 2s bands of N, O and F, is left out, so its count can be short.", "Energies are from the valence-band top, and states are counted down to −12 eV, or −17 for In 5s. A shell may have gaps between its marks, so its centre is a mean and needn't be a level. Weight in a distant band can pull a mark far out, and the centre too.", "The shares of the highest filled and the lowest empty state are means over any states that are degenerate with them. Those within 0.3 eV can differ, since a flatter band nearby can outweigh that state.", "The rest of the states lies in shells that aren't named, such as most elements' outer s, or in no orbital, as between the atoms. Most metals' empty p shells aren't projected on, so their neighbours' counts and shares take in part of that weight.", "These states are calculated without spin–orbit coupling, which would split In 5p and W 5d.", "The remaining notes are on the crystal's structure and ground state.", "The gap in r²SCAN is typically 20 to 30% too narrow, by our tests."], "values": {"filled_shells": {"In 5s": {"electrons_per_atom": 0.5, "centre_eV": -4.84, "lower_mark_eV": -6.0, "upper_mark_eV": -2.2}, "In 5p": {"electrons_per_atom": 0.6, "centre_eV": -3.15, "lower_mark_eV": -5.0, "upper_mark_eV": -1.1}, "W 5d": {"electrons_per_atom": 3.0, "centre_eV": -4.11, "lower_mark_eV": -5.6, "upper_mark_eV": -2.3}, "O 2p": {"electrons_per_atom": 4.9, "centre_eV": -2.05, "lower_mark_eV": -4.8, "upper_mark_eV": -0.3}}, "shares_within_0.3_eV_of_the_valence_band_top_percent": {"O 2p": 97, "the rest": 2}, "shares_within_0.3_eV_of_the_conduction_band_bottom_percent": {"W 5d": 61, "In 5s": 20, "O 2p": 15, "In 5p": 1, "the rest": 3}, "shares_of_the_highest_filled_state_percent": {"O 2p": 99, "the rest": 1}, "shares_of_the_lowest_empty_state_percent": {"W 5d": 61, "In 5s": 20, "O 2p": 14, "In 5p": 1, "the rest": 4}}, "structure": {"cell": {"a": 5.083, "b": 5.355, "c": 8.822}, "sites": [["In", "4e", 0, 0, 0.1982], ["W", "2c", 0, 0.5, 0], ["O", "4g", 0.1872, 0.1961, 0], ["O", "8h", 0.2159, 0.6497, 0.1573]], "relaxed_in": "r²SCAN", "starting_structure": "a calculated one from the Alexandria database"}, "ground_state": {"method": "r²SCAN", "program": "our DFT code", "energy_above_hull_meV_per_atom": 84, "magnetic_order": "none"}, "notes_on_the_results": {"notes": ["The remaining notes are on the crystal's structure and ground state.", "The crystal lies 84 meV per atom above another structure of this formula, one built by analogy with a form of Fe₂WO₆, in space group Pbcn."]}, "run_times": {"this_property": ["Our DFT code, r²SCAN single point with density of states (18 atoms, 75 k-points, 847-point k-mesh for the density of states): 26 s on 16 vCPUs (AMD EPYC)."]}}